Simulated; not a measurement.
{"formula": "Gd2GeB2O8", "space_group": "Pbcn", "property": "effective masses", "method": {"name": "r²SCAN without spin–orbit coupling or phonons, as the bare bands' conductivity masses, averaged over each edge's carriers at 300 K", "program": "The DFT code and BoltzTraP2 26.3.1"}, "notes": ["A carrier's mass is the harmonic mean over directions.", "The distance to the next band is the least at one k-point, among the states within 0.1 eV of the edge.", "Spin–orbit coupling on its heavy atoms can change the masses markedly.", "The moments are held in their order, which a real crystal may have lost at 300 K. Another order, even of nearly the same energy, can halve or double a heavy mass.", "Values are capped at 50 mₑ. A heavier mass is only rough, and the interpolation's noise can make it far too light.", "The remaining notes are on the crystal's structure and ground state.", "The gap in r²SCAN is typically 20 to 30% too narrow, by our tests.", "r²SCAN can choose the wrong magnetic order, or give one to a crystal that really has none."], "caution": "Some of these results are doubtful; see the notes after them.", "values": {"electron_mass_mₑ": "over 50", "electron_masses_by_direction_mₑ": {"along b": "over 50", "along c": "over 50", "along a": "over 50"}, "electron_density_of_states_mass_mₑ": "over 50", "conduction_bottom_at": "Γ", "distance_to_the_next_conduction_band_of_its_spin_eV": 0.0, "hole_mass_mₑ": 9.7, "hole_masses_by_direction_mₑ": {"along b": 7.5, "along c": 8.9, "along a": 16}, "hole_density_of_states_mass_mₑ": 17, "effective_density_of_valence_states_at_300_K_per_cm3": 1.7e+21, "valence_top_at": "Γ", "distance_to_the_next_valence_band_of_its_spin_eV": 0.0}, "structure": {"cell": {"a": 13.518, "b": 4.421, "c": 9.337}, "sites": [["Gd", "8d", 0.1401, 0.0414, 0.0257], ["Ge", "4c", 0, 0.5748, 0.25], ["B", "8d", 0.2003, 0.4692, 0.2965], ["O", "8d", 0.0045, 0.2033, 0.9019], ["O", "8d", 0.1067, 0.343, 0.2327], ["O", "8d", 0.1922, 0.4622, 0.45], ["O", "8d", 0.2159, 0.2178, 0.7413]], "relaxed_in": "r²SCAN", "starting_structure": "a measured one from the Crystallography Open Database"}, "ground_state": {"method": "r²SCAN", "program": "dft", "energy_above_hull_meV_per_atom": 0, "magnetic_order": "antiferromagnetic", "kind_of_order_is_decided_in_this_method": false}, "notes_on_the_results": {"notes": ["Electrons, whose edge lies at Γ: 260 mₑ along b, 310 along c and 1100 along a, with a harmonic mean of 370. Their density-of-states mass, with all bands and valleys, is 54 mₑ. At the edge's own wavevector, the next band of its spin lies 0.01 eV higher. Among the states within 0.1 eV of the edge, that vertical distance falls to zero.", "The conduction bottom is probably gadolinium's empty 4f level, as it chiefly was in 161 of the 162 similar crystals with such heavy electrons whose edges we analysed. The electrons' masses then depend strongly on where that level falls, and in one repeat a second code's was nearly three times as heavy.", "The remaining notes are on the crystal's structure and ground state.", "The magnetic order is undecided, since the lowest states are too close to rank with confidence.", "The gap depends on the order: in r²SCAN and on the same k-points, another state, with a net moment of 3.5 μB per formula unit, has a gap that is 0.06 eV narrower."], "on_the_method": {"known_error": "We have no test on magnets or on bands as narrow as its electrons' and holes', whose masses depend strongly on the functional, and whose real carriers often hop as small polarons."}}, "run_times": {"this_property": ["r²SCAN single point with band energies, 10 runs (52 atoms, 72 k-points, spin-polarised): from 54 s (bands at 1 k-point) to 5.2 min (bands at 160 k-points) on 16 vCPUs (AMD EPYC), summing to 34 min.", "BoltzTraP2, band interpolation and Boltzmann transport (52 atoms, 78 bands, 435 irreducible k-points): 14 s on 4 vCPUs (AMD EPYC).", "Together these used 9.0 vCPU-hours."]}}